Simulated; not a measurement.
{"formula": "Ag2MnCl6", "space_group": "R-3", "property": "a calculation that gave no result", "of": {"calculation": "the peeling of one layer"}, "method": {"name": "the peeling of one layer, for the crystal as relaxed in r²SCAN+U+rVV10 (U = 1.7 eV on Mn)", "program": "The DFT code for the ground state"}, "notes": ["The remaining notes are on the crystal's structure and ground state.", "In our tests on five chlorides and bromides, the gap in r²SCAN with a U was up to 1.5 eV too narrow.", "r²SCAN+U+rVV10 can choose the wrong magnetic order, or give one to a crystal that really has none."], "caution": "Some of these results are doubtful; see the notes after them.", "structure": {"cell": {"a": 6.421, "c": 16.416}, "sites": [["Ag", "6c", 0, 0, 0.2375], ["Mn", "3a", 0, 0, 0], ["Cl", "18f", 0.0506, 0.315, 0.0809]], "relaxed_in": "r²SCAN+U+rVV10 (U = 1.7 eV on Mn)", "starting_structure": "a guess, made by putting other elements into another crystal's structure, and relaxing or resizing it with learned potentials"}, "ground_state": {"method": "r²SCAN+U+rVV10", "program": "dft", "energy_above_hull_meV_per_atom": 47, "magnetic_order": "ferromagnetic"}, "notes_on_the_results": {"notes": ["Those differ slightly, which adds to the error of any difference between the runs, and can by itself fail a check.", "One of the crystal's layers was to be taken out into vacuum, but its electrons with a U went into other orbitals than they fill in the crystal.", "The remaining notes are on the crystal's structure and ground state.", "The crystal's relaxation moved far from the starting structure."]}, "run_times": {"this_calculation": ["r²SCAN+U+rVV10 single point (9 atoms, 175 k-points, spin-polarised): 12 s on 16 vCPUs (AMD EPYC).", "r²SCAN+U+rVV10 single point (9 atoms, 25 k-points, spin-polarised, cell with vacuum): 36 s on 4 vCPUs (Intel Xeon).", "r²SCAN+U+rVV10 relaxation in a fixed cell (9 atoms, 25 k-points, spin-polarised, cell with vacuum, 19 steps): 48 s on 16 vCPUs (AMD EPYC).", "r²SCAN+U+rVV10 relaxation in a fixed cell, 2 runs (9 atoms, 25 k-points, spin-polarised, cell with vacuum): 11 min (10 steps) and 36 min (32 steps) on 16 vCPUs (AMD EPYC).", "Together these used 13 vCPU-hours."]}}